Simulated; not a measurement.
{"formula": "Li2CaGeBr6", "space_group": "C2/c", "property": "Bader charges", "method": {"name": "r²SCAN+rVV10, with Bader's analysis of the density", "program": "our DFT code", "known_error": "In our tests on over 100 crystals, our DFT code's and VASP's mean charges of an element differed by 0.01 e in the median, and by about 0.3 e at most, in perchlorates, where our DFT code's match a calculation with all the electrons."}, "notes": ["Sites are numbered by element in the order of the structure's list, and are given only where an element's atoms differ by 0.05 e or more.", "A Bader charge is not an oxidation state: in a salt it's usually smaller, and in an alloy it also counts how the atoms share the space.", "Our own script averages the atoms' charges, and gives any maximum of the density on a bond between two like atoms of a non-metal or metalloid to those atoms.", "The remaining notes are on the crystal's structure and ground state.", "The gap of a halide in r²SCAN+rVV10 is typically 25 to 35% too narrow, by our tests."], "structure": {"cell": {"a": 12.943, "b": 12.384, "c": 7.241, "beta": 100.06}, "sites": [["Li", "8f", 0.1735, 0.0888, 0.3179], ["Ca", "4e", 0, 0.4078, 0.25], ["Ge", "4e", 0, 0.775, 0.25], ["Br", "8f", 0.1233, 0.2468, 0.1097], ["Br", "8f", 0.1248, 0.4196, 0.6203], ["Br", "8f", 0.1254, 0.084, 0.6398]], "relaxed_in": "r²SCAN+rVV10", "starting_structure": "a calculated one from the Alexandria database"}, "values": {"mean_charges_e": {"Li": 0.9, "Ca": 1.56, "Ge": 1.03, "Br": -0.73}, "charges_of_unlike_sites_e": {"Br1": -0.72, "Br2": -0.78, "Br3": -0.7}, "mean_basin_volumes_Å3": {"Li": 3.9, "Ca": 13.7, "Ge": 18.2, "Br": 40.8}}, "ground_state": {"method": "r²SCAN+rVV10", "program": "our DFT code", "energy_above_hull_meV_per_atom": 28, "magnetic_order": "none"}, "run_times": {"this_property": ["Our DFT code, r²SCAN+rVV10 single point with Bader charges (20 atoms, 75 k-points): 8 s on 16 vCPUs (AMD EPYC)."]}}